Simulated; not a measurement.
{"formula": "ZrSe5", "space_group": "Cmcm", "property": "vacancy", "of": {"defect": "Zr vacancy", "charge": 0}, "method": {"name": "r²SCAN+rVV10 supercell, relaxed in a fixed cell", "program": "dft", "known_error": "In 25 pure metals the vacancy's energy was 0.3 eV from the measured one on average and up to 1.1 eV off; no alloy or metallic compound was checked, and of magnetic compounds only two oxides, whose O vacancies were 0.3 and 0.9 eV too high."}, "notes": ["It is in a supercell of 60 atoms that repeats every 11.6 Å.", "In the compound the chemical potential of Zr is at most its element's, and wherever it is lower, the vacancy costs less by as much."], "caution": "Some of these results are doubtful; see the notes after them.", "values": {"formation_energy_with_its_atom_put_in_its_element_eV": 7.01, "the_same_with_no_atom_moved_eV": 8.13, "element_as": "ω-Zr (space group P6/mmm, lower in r²SCAN+rVV10 than its usual form)", "change_of_net_moment_muB": null}, "structure": {"cell": {"a": 3.705, "b": 13.807, "c": 12.355}, "sites": [["Zr", "4c", 0, 0.1762, 0.25], ["Se", "4c", 0, 0.8222, 0.25], ["Se", "8f", 0, 0.2825, 0.0601], ["Se", "8f", 0, 0.441, 0.6541]], "relaxed_in": "r²SCAN+rVV10", "starting_structure": "a calculated one, made by putting other elements into a structure from the Materials Project or the Crystallography Open Database and relaxing it with the learned potential PET-OMat"}, "ground_state": {"method": "r²SCAN+rVV10", "program": "dft", "energy_above_hull_meV_per_atom": 37, "magnetic_order": "none"}, "notes_on_the_results": {"notes": ["Another defect let the crystal relax to a form that is 6 meV per atom lower, so the crystal is unstable at 0 K, and these numbers are for the undistorted form.", "The energy with no atom moved is rough, since it adds the gain by relaxing as found on the relaxation's coarser k-points.", "Relaxing moves the nearest atoms: 8 Se by between 0.99 Å inwards and 0.08 Å outwards. The distances that shorten by 0.4 Å or more, to under 3.6 Å, are 2 Se–Se from 3.04 to 2.37 Å, 2 Se–Se from 3.04 to 2.61 Å, 2 Se–Se from 3.78 to 3.23 Å and 1 Se–Se from 4.69 to 3.50 Å.", "The defect shifts the Fermi level of so small a cell, so the energy can lie 0.5 eV above a lone defect's.", "The final run's finer k-points raised the vacancy's energy by 0.38 eV, which is included. Relaxed again without the vacancy, the supercell stays 0.08 eV above the undistorted crystal, so the vacancy is set against the undistorted one, with only 0.05 eV taken off for that. One Se lies 9.4 Å away, about as far as the supercell reaches, yet its bond to one Se, which is 7.4 Å from the defect, goes from 3.04 to 3.15 Å. So the distortion may be that of the defect and its copies together, and a lone one's may differ. A learned potential (PET-OMat) gave DFT its first guess. It also pushed the atoms around this vacancy to look for other minima, and the lowest that it reached in that way led DFT to the form that counts. Such a search can miss a still lower one. Also relaxed: the same site from its first guess, 0.32 eV higher (its largest move is Se's 0.51 Å and its shortest new contact is Se–Se at 2.59 Å). That comparison is only on the relaxation's coarser k-points.", "It came out with a moment of 0.4 μB, which isn't settled, since r²SCAN gives false moments to some non-magnetic metals.", "The remaining notes are on the crystal's structure and ground state.", "The ground state's bands, in r²SCAN+rVV10, touch or overlap only slightly, and that functional can close a real gap."]}, "run_times": {"this_property": ["The learned potential PET-OMat, relaxations of a supercell with a vacancy (59 atoms, 1 defect position): 44 s on 16 vCPUs (AMD EPYC).", "r²SCAN+rVV10 relaxation in a fixed cell, 5 runs (8 k-points): from 56 s (59 atoms, 9 steps) to 1.7 min (59 atoms, spin-polarised, 6 steps) on 16 vCPUs (AMD EPYC), summing to 5.8 min.", "r²SCAN+rVV10 single point, 9 runs: from 40 s (59 atoms, 8 k-points, spin-polarised) to 3.2 min (59 atoms, 36 k-points, spin-polarised) on 16 vCPUs (AMD EPYC), summing to 10 min.", "r²SCAN+rVV10 single point (12 atoms, 40 k-points): 10 s on 4 vCPUs (AMD EPYC).", "r²SCAN+rVV10 single point (12 atoms, 180 k-points): 9 s on 16 vCPUs (AMD EPYC).", "Together these used 4.5 vCPU-hours.", "Its runs, timed or not, include those on the perfect crystal, but not any shared ones behind its element's energy."]}}